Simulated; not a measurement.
{"fragment": "WOCl4", "formula": "WOCl4", "covered_by": "Si*, 18 in the cell, or 14.5 a nm²", "face": "tetragonal WSi₂(112)", "about": "Part of a network of reactions for the thermal atomic layer deposition of WSi2 on itself. The slab was cut from the crystal at rev-vdW-DF2's lattice (a = 3.226, c = 7.858 Å), and is 8.4 Å thick, with its lowest 57% of atoms held and Si outermost. In rev-vdW-DF2 it had the lowest surface energy of 19 endings of 9 low-index faces that aren't polar, each in its smallest cell, at chemical potentials midway between those of the film's equilibria with its two neighbouring solids. In rev-vdW-DF2's tests of this slab with Cl, CO and an adatom, a finer k-mesh than the energies' moved an energy of adsorption by up to 0.005 eV (0.3%), a wider cell (where the site was the same) by 0.04 eV (2.4%), and more held layers by 0.09 eV (5.5%), where the percentages are of those energies' mean size. Its outer atoms shift off their symmetric places, in patterns that lie within 0.02 eV a cell of one another. The film is taken to be this form of the crystal, though it may grow in another, or be amorphous.", "method": "Plane-wave PAW DFT in our DFT code. rev-vdW-DF2 made the structures and vibrations, from starts that learned potentials proposed, and r²SCAN+rVV10, optB88-vdW and RPBE are single points on those structures. optB88-vdW is close kin to rev-vdW-DF2, so their agreement shows little. RPBE has no dispersion, so it binds large fragments too weakly, to the slab and to each other. A star marks what is adsorbed. Energies are electronic, with no zero-point energy unless they say so. PET-MAD ran with D3 dispersion. The slab is W24Si60, with its lowest 48 atoms held, in a cell of 1.24 nm² by 27.5 Å, with a dipole correction. Its k-mesh is 2×2 shifted for structures and 3×3 for energies, which are extrapolated from a Gaussian smearing of 0.2 eV. Each energy had a search for lower electronic states. rev-vdW-DF2's also tested for a magnet, and the other methods have spin only where it found one. In a bond or a structure the slab's atoms are marked (s) and the layer's (l), and z is from the slab's highest atom under the layer alone. Atoms count as bonded within 1.22 times the sum of their covalent radii plus 0.1 Å, and hollows of different stacking aren't told apart. Wavenumbers are with the slab held still, so by the reduced mass the stretch of a bond to one of its atoms is too low, by up to about half where that atom is much the lighter. The layer is held still too, so the stretch of a heavy atom's bond to one of its light atoms can be several times too low. The layer serves as the surface. Its atoms stay near their places in the lowest arrangement found in which all touch the slab, and none of the slab's moves by over about 1.8 Å. Each energy is taken against that layer alone. Whatever the equation names is added to the whole layer. Whether such a layer would form, or last at a process's temperature, isn't tested here.", "the_layer_alone_in_rev-vdW-DF2": {"copies_by_their_bonds": {"Si to 1 Si": 7, "Si to 2 Si and 1 W": 6, "Si to 2 Si": 2, "Si to 1 Si and 1 W": 1, "Si to 3 Si and 1 W": 1, "Si to 3 Si": 1}, "contacts_of_bonding_length_between_copies": {"Si–Si": 27}, "it_rebuilds_the_face": "It moves atoms of the slab by up to about 1.4 Å."}, "known_errors": ["Against 9 binding energies of H, O and small molecules on Ru, Rh and Ir, derived from measurements, the mean absolute error was 0.33 eV (29% of the mean size) in rev-vdW-DF2, 0.49 (43%) in r²SCAN+rVV10, 0.33 (29%) in optB88-vdW and 0.29 (25%) in RPBE. In rev-vdW-DF2, all of them were too strong. RPBE's error is mostly that of NH₃ and two alkanes, which it binds too weakly or not at all. In rev-vdW-DF2, 7 differences between them of over 0.2 eV (0.61 on average) were 25% off, and 100% had the right sign. So rev-vdW-DF2 missed our pass mark (0.2 eV and 25%, with differences under 50% off and 85% right in sign). Trends between faces are barely tested. No measured case had a halogen, a precursor or a large ligand, or was on Mo or a compound.", "In all 26 whole reactions that were checked against tabulated enthalpies (of metal halides, carbonyls and RuO₄), all four methods put the way from the gaseous precursor to the film too far uphill, by a mean 1.6 to 1.9 eV a molecule (47% to 57% of the mean size). Their spread doesn't show this error, and how it's shared among the steps is unknown.", "That check is of clean faces. Among spectators only two values were checked, water's binding among O on Ru and CO's barrier to burning among O on Rh (with 0.44 of a layer, against the measured 0.5), and the mean absolute error was 0.18 eV (20% of the mean size) in rev-vdW-DF2, 0.33 (37%) in r²SCAN+rVV10, 0.18 (21%) in optB88-vdW and 0.27 (30%) in RPBE. These are too few for a pass.", "A lower arrangement may exist. A fragment that is no step's reactant has seldom had such a start.", "Of 161 random states and tops on covered faces, a search twice as long from another seed found one lower by over 0.1 eV for 29 (18%), by 1.12 eV at most, and only a higher one for 25. It found one for 1 of the 2 that had none.", "In 14 random cases with no spin in the narrower cells, VASP's r²SCAN+rVV10 gave the saddles' heights over their two ends within 0.008 eV of this program's on average (1.0% of their mean size), and 0.04 eV at worst."], "search": "The learned potential PET-MAD relaxed 112 starts, and then 96 changes to the lowest. The starts brought the free molecule down onto the layer, and as that could bond its centre to the surface, 72 more were docked. Another learned potential relaxed the lowest again, with more starts. DFT relaxed 3 of the proposed structures.", "reaction": "WOCl4(g) → WOCl4*", "its_energy_eV": {"clean": {"rev-vdW-DF2": -2.32, "r²SCAN+rVV10": -2.55, "optB88-vdW": -2.41, "RPBE": -0.83}}, "in_rev-vdW-DF2": {"bonded": "W to 4 Si; Cl to 1 Si (×3); O to 1 Si", "bonded_on_the_clean_face": "W to 1 Si and 1 W; Cl to 1 Si; O to 1 Si", "bonds_to_the_slab_Å": {"W1–Si(l)": [2.56, 2.63, 2.76, 3.1], "Cl2–Si(l)": [2.23], "Cl4–Si(l)": [2.56], "Cl5–Si(l)": [2.23], "O6–Si(l)": [1.66]}, "own_bonds_Å": {"W1–Cl2": 2.64, "W1–Cl3": 2.35, "W1–Cl4": 2.47, "W1–Cl5": 2.59, "W1–O6": 1.97}, "bader_charge_e": -2.03, "bader_charges_e": {"W1": 1.57, "Cl2": -0.65, "Cl3": -0.48, "Cl4": -0.52, "Cl5": -0.64, "O6": -1.31}, "work_function_eV": {"the_layer_alone": 4.77, "with_it": 5.5}, "moment_of_the_cell_μB": 0.48, "structure_Å": "W1 0.00 0.00 3.50; Cl2 -2.19 -1.47 3.62; Cl3 -0.16 -0.15 5.84; Cl4 2.34 0.62 3.97; Cl5 -1.83 1.76 3.99; O6 0.75 -1.81 3.61; Si(l) -1.81 1.24 1.82; Si(l) 1.14 1.95 2.15; Si(l) 0.20 -0.17 0.95; Si(l) 0.51 -2.81 2.31; Si(l) -1.73 -2.43 1.66"}, "doubts": ["Some of these results are doubtful; see the notes after them."], "notes_on_the_results": {"doubts": ["WOCl4* moves distant atoms of the slab or the layer by up to 0.45 Å, so its energy may include a change of the face itself.", "In rev-vdW-DF2 1 of 5 starts of WOCl4* on the clean face didn't stay as they were. The lowest of those became WOCl2* + 2 Cl*, 1.57 eV below the given state, which may be short-lived."]}, "run_times": ["a search for a fragment's layers with the learned potential PET-MAD (113 atoms): 3,032 s on 16 vCPUs (AMD EPYC).", "anneals by molecular dynamics, and relaxations with a learned potential, and not DFT (102 atoms): 103 s on one shared H100.", "relaxations with a learned potential, and not DFT, 2 runs (102 to 108 atoms): 2 to 16 s each on one shared H100.", "rev-vdW-DF2 relaxation of a slab in our DFT code, 8 runs (102 to 108 atoms): 54 to 672 s each on 16 vCPUs (AMD EPYC, Intel Xeon).", "rev-vdW-DF2 single point on a slab in our DFT code, with a search for lower electronic states, 4 runs (102 to 108 atoms): 28 to 639 s each on 16 vCPUs (AMD EPYC).", "a search for a fragment's poses with the learned potential PET-MAD (108 atoms): 2,324 s on 16 vCPUs (Intel Xeon).", "r²SCAN+rVV10 single point on a slab in our DFT code, with a search for lower electronic states (102 atoms): 154 s on 16 vCPUs (AMD EPYC).", "optB88-vdW single point on a slab in our DFT code, with a search for lower electronic states (102 atoms): 45 s on 16 vCPUs (AMD EPYC).", "RPBE single point on a slab in our DFT code, with a search for lower electronic states (102 atoms): 51 s on 16 vCPUs (AMD EPYC).", "rev-vdW-DF2 single point on a slab in our DFT code, with a search for lower electronic states (108 atoms): 310 s on 32 vCPUs (AMD EPYC).", "rev-vdW-DF2 force constants of an adsorbate by finite differences in our DFT code (108 atoms): 1,684 s on 16 vCPUs (Intel Xeon).", "r²SCAN+rVV10 single point on a slab in our DFT code, with a search for lower electronic states (108 atoms): 202 s on 32 vCPUs (AMD EPYC).", "optB88-vdW single point on a slab in our DFT code, with a search for lower electronic states (108 atoms): 134 s on 32 vCPUs (AMD EPYC).", "RPBE single point on a slab in our DFT code, with a search for lower electronic states (108 atoms): 111 s on 32 vCPUs (AMD EPYC)."]}